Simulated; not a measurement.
{"material": "amorphous In₀.₈Hf₀.₂O₁.₆ on GaN", "family": "amorphous insulators on GaN and silicon carbide", "design": {"channel": "GaN", "host": "In", "guest": "Hf", "share": 0.2, "nitrogen": 0}, "what": "one cell of amorphous In₀.₈Hf₀.₂O₁.₆", "formula": "Hf9In36O72", "method": "Quenched from the melt with the learned potential PET-MAD, which also gave the vibrations, and relaxed with its cell in r²SCAN (our DFT code). The gap with vibrations is from one snapshot, so its difference from the gap at rest is noisy. A gap is at Γ. It passes over one filled level for every 20 anions, and up to as many empty ones that are spread over fewer than ten atoms. The optical permittivity is from r²SCAN in VASP.", "check_against_measurements": {"summary": "Barriers for holes were compared with 18 photoemission values from three groups, mostly of simple oxides on GaN. A change of insulator within one group's values was 0.63 eV off, against 1.03 eV for predicting no change, but among the metal oxides alone it was hardly better than predicting no change. Barriers for electrons failed the same check (1.6 eV off, no better than no change), and oxynitrides, the interface's own dipole and the other properties are unchecked.", "properties": {"barrier for holes": {"bar": "missed, with an error in a change of 0.63 eV, where 0.5 was allowed and predicting no change gives 1.03", "least_change_taken_as_resolved": "0.65 eV"}}, "failed": {"barrier for electrons": "an error in a change of 1.63 eV, against a bar of 0.50 and 1.60 for predicting no change"}}, "known_limit": "Against 12 measured cases on GaN and SiC, ten of this method's conduction edges were within about 0.8 eV, as often high as low. MgO's was about 3 eV too low, and that of an oxide of Al and Ti 1.5 eV too high. So a change in the barrier for electrons between insulators was no better than predicting none.", "caveats": ["By our own rule, a cell is partly crystallised if its cations' strongest Bragg peak is over half a perfect crystal's. Glassy ones have 0.15 to 0.4 of it, and some lie between.", "The hybrid's gaps of these glasses can miss those of real films by about 2 eV either way. Silica's is 9.9 eV against a measured 8.9 (Afanas'ev and Stesmans, 2000), and MgO's barriers on GaN are 2.3 eV for holes and 0.1 for electrons, against a measured 1.2 and 2.8 (Supardan and colleagues, 2019)."], "quench_ps": 13.8, "partly_crystallised": false, "density_g_cm3": 7.263, "optical_permittivity_zz": 4.328, "gap_ev": {"r2scan": 1.855, "hse06": 2.84, "dielectric_dependent_pbe0": 3.392, "dielectric_dependent_pbe0_with_vibrations": 3.138}, "cations": {"Hf": {"anions_around": 6.222, "median_bond_angstrom": 2.112}, "In": {"anions_around": 5.444, "median_bond_angstrom": 2.161}}, "largest_force_left_ev_angstrom": 0.024, "structure_from_learned_potential": {"lattice_angstrom": [[11.631, 0.0, 0.0], [0.0, 11.631, 0.0], [0.0, 0.0, 11.631]], "sites_fractional": [["O", 0.9711, 0.9043, 0.5846], ["O", 0.127, 0.507, 0.405], ["O", 0.2989, 0.6046, 0.6905], ["O", 0.096, 0.8665, 0.8153], ["In", 0.4174, 0.6057, 0.933], ["In", 0.6335, 0.4666, 0.1389], ["Hf", 0.4458, 0.8938, 0.8955], ["In", 0.1988, 0.0192, 0.8319], ["O", 0.7289, 0.5135, 0.8542], ["O", 0.9249, 0.7732, 0.1941], ["O", 0.0838, 0.3703, 0.6402], ["In", 0.9175, 0.0652, 0.5111], ["In", 0.2455, 0.4765, 0.2521], ["O", 0.493, 0.5748, 0.5602], ["Hf", 0.4059, 0.3449, 0.0181], ["In", 0.3588, 0.0469, 0.0924], ["Hf", 0.1272, 0.5354, 0.0063], ["O", 0.9549, 0.2571, 0.1434], ["O", 0.2993, 0.2049, 0.0274], ["Hf", 0.8907, 0.6945, 0.0339], ["O", 0.3604, 0.1318, 0.2504], ["In", 0.1153, 0.2154, 0.0673], ["O", 0.8913, 0.6971, 0.8511], ["In", 0.0402, 0.3471, 0.3542], ["O", 0.7489, 0.3529, 0.0649], ["O", 0.7362, 0.049, 0.5396], ["In", 0.1842, 0.7146, 0.7817], ["In", 0.9021, 0.4312, 0.1357], ["O", 0.6415, 0.4694, 0.313], ["O", 0.1107, 0.3649, 0.9612], ["O", 0.3053, 0.4075, 0.6155], ["O", 0.2431, 0.2061, 0.7607], ["O", 0.3075, 0.7952, 0.5216], ["In", 0.9094, 0.1374, 0.8368], ["O", 0.3495, 0.8086, 0.7873], ["O", 0.78, 0.5934, 0.1448], ["O", 0.5232, 0.8805, 0.6004], ["O", 0.5246, 0.2722, 0.91], ["O", 0.742, 0.7812, 0.9968], ["In", 0.1834, 0.3713, 0.796], ["In", 0.6905, 0.6918, 0.8363], ["In", 0.3716, 0.3212, 0.4793], ["O", 0.4561, 0.7584, 0.0156], ["In", 0.7208, 0.9614, 0.9651], ["O", 0.0656, 0.7129, 0.0339], ["O", 0.5302, 0.9776, 0.0514], ["O", 0.6733, 0.6649, 0.4357], ["O", 0.5416, 0.2978, 0.4308], ["In", 0.5208, 0.1986, 0.2831], ["O", 0.6021, 0.109, 0.7165], ["In", 0.4396, 0.1936, 0.7681], ["In", 0.6933, 0.3322, 0.8852], ["In", 0.4294, 0.7324, 0.6413], ["O", 0.4679, 0.7022, 0.302], ["O", 0.706, 0.1824, 0.2741], ["O", 0.6699, 0.854, 0.256], ["O", 0.0646, 0.1108, 0.9218], ["O", 0.8862, 0.5124, 0.6314], ["In", 0.3044, 0.7945, 0.3421], ["Hf", 0.5267, 0.5717, 0.3938], ["O", 0.9062, 0.6737, 0.4044], ["In", 0.6758, 0.9428, 0.6804], ["O", 0.5058, 0.3194, 0.1551], ["In", 0.7987, 0.1778, 0.1152], ["O", 0.2856, 0.4671, 0.0783], ["O", 0.8833, 0.4288, 0.3132], ["O", 0.0994, 0.712, 0.6128], ["O", 0.0672, 0.5134, 0.1788], ["In", 0.7523, 0.3329, 0.3809], ["O", 0.3827, 0.4657, 0.3633], ["O", 0.2506, 0.6547, 0.9473], ["O", 0.1138, 0.8225, 0.3641], ["In", 0.9335, 0.8374, 0.7447], ["In", 0.0522, 0.6597, 0.3049], ["O", 0.1142, 0.0518, 0.1913], ["O", 0.9767, 0.1526, 0.6656], ["Hf", 0.4403, 0.4771, 0.6991], ["O", 0.8253, 0.9731, 0.803], ["O", 0.7346, 0.3004, 0.5545], ["O", 0.8728, 0.9915, 0.3527], ["O", 0.3462, 0.8821, 0.19], ["O", 0.2142, 0.2417, 0.4523], ["In", 0.9082, 0.5125, 0.8115], ["Hf", 0.6042, 0.1857, 0.5637], ["In", 0.1589, 0.5362, 0.5832], ["Hf", 0.2043, 0.1116, 0.3293], ["In", 0.2303, 0.783, 0.078], ["In", 0.5201, 0.8249, 0.1679], ["O", 0.6076, 0.8726, 0.8376], ["O", 0.1691, 0.2894, 0.2427], ["O", 0.2712, 0.93, 0.9833], ["In", 0.9689, 0.9475, 0.2138], ["In", 0.6986, 0.9982, 0.3585], ["O", 0.9293, 0.249, 0.4522], ["O", 0.0906, 0.0546, 0.4583], ["In", 0.8105, 0.6485, 0.5498], ["O", 0.5207, 0.4934, 0.0135], ["O", 0.4174, 0.1621, 0.5814], ["O", 0.2848, 0.9767, 0.4042], ["O", 0.8599, 0.3187, 0.8019], ["O", 0.0967, 0.5419, 0.8186], ["Hf", 0.1342, 0.879, 0.5279], ["In", 0.7735, 0.7078, 0.2892], ["O", 0.3563, 0.4316, 0.8541], ["O", 0.7539, 0.1503, 0.9401], ["O", 0.5197, 0.6269, 0.7836], ["In", 0.1529, 0.1714, 0.6063], ["O", 0.5463, 0.0671, 0.4178], ["O", 0.2268, 0.6697, 0.2297], ["In", 0.3948, 0.9877, 0.5417], ["In", 0.9042, 0.3271, 0.6205], ["O", 0.9417, 0.5284, 0.9924], ["O", 0.2231, 0.9973, 0.6407], ["O", 0.8377, 0.0033, 0.1009], ["O", 0.7595, 0.7688, 0.6752], ["O", 0.3871, 0.0446, 0.8442], ["O", 0.5294, 0.3336, 0.6756]]}, "structure_after_r2scan": {"lattice_angstrom": [[11.582, -0.128, -0.051], [-0.128, 11.353, 0.015], [-0.051, 0.015, 11.985]], "sites_fractional": [["O", 0.9674, 0.8951, 0.5833], ["O", 0.1308, 0.5068, 0.4039], ["O", 0.2973, 0.602, 0.693], ["O", 0.0997, 0.8685, 0.8112], ["In", 0.4169, 0.6089, 0.9237], ["In", 0.6308, 0.4693, 0.1368], ["Hf", 0.446, 0.8983, 0.9003], ["In", 0.2004, 0.0241, 0.8344], ["O", 0.7284, 0.5109, 0.8542], ["O", 0.9262, 0.7701, 0.1956], ["O", 0.0869, 0.3726, 0.6422], ["In", 0.9171, 0.0609, 0.5109], ["In", 0.2474, 0.4749, 0.2472], ["O", 0.4905, 0.5759, 0.5586], ["Hf", 0.4059, 0.3447, 0.0149], ["In", 0.3609, 0.0486, 0.1006], ["Hf", 0.1256, 0.5328, 0.0085], ["O", 0.9514, 0.2502, 0.1383], ["O", 0.2957, 0.2014, 0.0281], ["Hf", 0.8906, 0.6953, 0.0352], ["O", 0.3579, 0.1373, 0.2534], ["In", 0.1122, 0.2105, 0.0691], ["O", 0.8918, 0.7009, 0.8547], ["In", 0.042, 0.3446, 0.3571], ["O", 0.7434, 0.352, 0.0645], ["O", 0.7353, 0.0511, 0.54], ["In", 0.1834, 0.7114, 0.7842], ["In", 0.9009, 0.4276, 0.1355], ["O", 0.6423, 0.4766, 0.3079], ["O", 0.1068, 0.3603, 0.96], ["O", 0.3092, 0.4054, 0.6102], ["O", 0.2403, 0.2051, 0.7599], ["O", 0.3096, 0.7917, 0.52], ["In", 0.9126, 0.1415, 0.8355], ["O", 0.3549, 0.8003, 0.7956], ["O", 0.7804, 0.5932, 0.1455], ["O", 0.523, 0.885, 0.6034], ["O", 0.5225, 0.2698, 0.9094], ["O", 0.7404, 0.7787, 0.9949], ["In", 0.1802, 0.3723, 0.7994], ["In", 0.6924, 0.6918, 0.8346], ["In", 0.3702, 0.3226, 0.4752], ["O", 0.452, 0.7582, 0.019], ["In", 0.7228, 0.961, 0.9619], ["O", 0.0661, 0.7165, 0.0355], ["O", 0.5305, 0.9822, 0.0515], ["O", 0.6775, 0.6679, 0.4398], ["O", 0.5441, 0.3069, 0.4324], ["In", 0.5194, 0.2066, 0.2869], ["O", 0.607, 0.116, 0.7145], ["In", 0.4416, 0.1967, 0.7636], ["In", 0.6936, 0.3285, 0.8856], ["In", 0.4274, 0.7347, 0.6439], ["O", 0.4696, 0.7038, 0.3052], ["O", 0.7033, 0.1842, 0.2741], ["O", 0.6701, 0.8524, 0.2569], ["O", 0.0633, 0.1069, 0.923], ["O", 0.8869, 0.5178, 0.6362], ["In", 0.3068, 0.7946, 0.3424], ["Hf", 0.5289, 0.5734, 0.3963], ["O", 0.9077, 0.6671, 0.4032], ["In", 0.6763, 0.9459, 0.6834], ["O", 0.5039, 0.3183, 0.1512], ["In", 0.7884, 0.1765, 0.1144], ["O", 0.283, 0.462, 0.0772], ["O", 0.8871, 0.4246, 0.3078], ["O", 0.1019, 0.7086, 0.6156], ["O", 0.0673, 0.5115, 0.1766], ["In", 0.7515, 0.3384, 0.3799], ["O", 0.3832, 0.465, 0.3589], ["O", 0.2488, 0.6525, 0.9482], ["O", 0.1192, 0.8129, 0.3709], ["In", 0.9345, 0.8407, 0.7458], ["In", 0.0521, 0.6555, 0.3023], ["O", 0.112, 0.0476, 0.1933], ["O", 0.9771, 0.1503, 0.665], ["Hf", 0.4424, 0.4776, 0.6964], ["O", 0.8268, 0.9751, 0.8032], ["O", 0.7364, 0.3104, 0.5495], ["O", 0.8676, 0.9851, 0.3556], ["O", 0.35, 0.8834, 0.1918], ["O", 0.2097, 0.2414, 0.4517], ["In", 0.9071, 0.5138, 0.8129], ["Hf", 0.6061, 0.1906, 0.5636], ["In", 0.1646, 0.5353, 0.5777], ["Hf", 0.201, 0.1092, 0.3303], ["In", 0.2351, 0.7821, 0.0781], ["In", 0.5221, 0.8235, 0.1661], ["O", 0.6065, 0.8757, 0.8388], ["O", 0.1659, 0.287, 0.2446], ["O", 0.2758, 0.9338, 0.9844], ["In", 0.9593, 0.9504, 0.2155], ["In", 0.6933, 0.9982, 0.3627], ["O", 0.9311, 0.2491, 0.457], ["O", 0.0882, 0.048, 0.4552], ["In", 0.8184, 0.6568, 0.5502], ["O", 0.5179, 0.4985, 0.0128], ["O", 0.4182, 0.1671, 0.581], ["O", 0.2883, 0.9772, 0.4021], ["O", 0.8603, 0.3187, 0.7976], ["O", 0.0933, 0.5419, 0.8258], ["Hf", 0.1337, 0.8715, 0.529], ["In", 0.7743, 0.7033, 0.2915], ["O", 0.3567, 0.4288, 0.8508], ["O", 0.7558, 0.1503, 0.9393], ["O", 0.5223, 0.6266, 0.7803], ["In", 0.1534, 0.1715, 0.6055], ["O", 0.5446, 0.072, 0.4203], ["O", 0.2292, 0.6693, 0.2274], ["In", 0.3931, 0.9892, 0.5411], ["In", 0.9055, 0.3294, 0.62], ["O", 0.9382, 0.5268, 0.9937], ["O", 0.2235, 0.995, 0.6347], ["O", 0.8311, 0.0007, 0.1023], ["O", 0.759, 0.7695, 0.6773], ["O", 0.387, 0.0428, 0.833], ["O", 0.537, 0.3373, 0.6774]]}, "run_times": ["r²SCAN and HSE06 on the channel's crystal in our DFT code (4 atoms): 11 s on 16 vCPUs (Intel Xeon).", "melt, quench and vibrations of the glass with PET-MAD, 6 runs (117 atoms): 931 to 2,139 s each on 4 vCPUs (AMD EPYC, Intel Xeon).", "r²SCAN relaxation of the glass in our DFT code, 6 runs (117 atoms): 132 to 347 s each on 16 vCPUs (AMD EPYC, Intel Xeon).", "levels of the glass in our DFT code, once with HSE06 and twice with dielectric-dependent PBE0, 6 runs (117 atoms): 385 to 1,039 s each on 16 vCPUs (AMD EPYC, Intel Xeon).", "melt and quench of the insulator on the channel with PET-MAD, 10 runs (294 atoms): 788 to 3,379 s each on 16 vCPUs (AMD EPYC, Intel Xeon).", "r²SCAN relaxation of the stack in our DFT code, 10 runs (384 atoms): 342 to 1,810 s each on 16 vCPUs (AMD EPYC, Intel Xeon)."]}